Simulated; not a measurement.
{"formula": "CH2HgN5", "space_group": "P2_1/c", "property": "lattice thermal conductivity", "of": {"temperature_K": 300}, "method": {"name": "the phonons' Boltzmann equation with three-phonon, four-phonon and isotope scattering, and wave-like tunnelling between branches, on forces from r²SCAN+rVV10", "program": "The DFT code, phono3py 4.13 and FourPhonon 1.3, with our own scripts for the force constants", "known_error": "In our tests near 300 K, some in PBEsol, crystals that were too anharmonic for this method or had imaginary modes came out at 0.3 to 4 times the measured value."}, "notes": ["Wavevectors q are in the reciprocal axes of the conventional cell.", "The values leave out spin–orbit coupling.", "The remaining notes are on the crystal's structure and ground state.", "The gap in r²SCAN+rVV10 is typically 20 to 30% too narrow, by our tests."], "caution": "Some of these results are doubtful; see the notes after them.", "values": {"conductivity_W_per_m_K": null}, "structure": {"cell": {"a": 5.073, "b": 13.016, "c": 6.613, "beta": 104.12}, "sites": [["Hg", "4e", 0.0498, 0.0948, 0.031], ["C", "4e", 0.4349, 0.7218, 0.2381], ["N", "4e", 0.2422, 0.1726, 0.6271], ["N", "4e", 0.3063, 0.2265, 0.1504], ["N", "4e", 0.2864, 0.6347, 0.1874], ["N", "4e", 0.3406, 0.6828, 0.6942], ["N", "4e", 0.4519, 0.1193, 0.7199], ["H", "4e", 0.1215, 0.6406, 0.0631], ["H", "4e", 0.3904, 0.5675, 0.1956]], "relaxed_in": "r²SCAN+rVV10", "starting_structure": "a measured one from the Crystallography Open Database"}, "ground_state": {"method": "r²SCAN+rVV10", "program": "dft", "energy_above_hull_meV_per_atom": 256, "magnetic_order": "none"}, "notes_on_the_results": {"notes": ["The conductivity isn't settled, since the calculation gives its phonons a mean width of 8.9% of their frequencies, which is too wide for the method, whose limit is 8%. That width may be the method's error, since the crystal has stiff bonds, with phonons up to 3514 cm⁻¹, and where such bonds swing, as in a molecular ion, this method can overstate four-phonon scattering. Without four-phonon scattering, whose calculated rates are unsure once they are so high, the mean width would be 2.9%. The fitted force constants give no imaginary phonon.", "Much of the heat would pass by tunnelling between modes, which this method overestimates in a crystal of weakly bound layers, chains or molecules. The solution itself came to 1.29 W/(m K), as a mean over directions. That and the figures below may be far off, and count as no values. In our tests, crystals that were too anharmonic mostly came out at 0.4 to 0.9 times their measured conductivities, but CuI at 4 times. The force constants were fitted to the forces in 70 randomly displaced supercells, with Born charges found by perturbation theory with r²SCAN.", "By direction, the solution came to 1.39 W/(m K) along a, 1.42 along b and 0.77 along c, and its principal values are 0.54, 1.42 and 1.92. The lowest lies 24° from c. The lowest isn't settled, since much of it is tunnelling between modes, which this method overestimates across weakly bound layers or chains.", "The heat capacity is 1.70 MJ/(m³ K). In displacements as large as classical thermal motion's, the cubic forces are 11% of the harmonic ones. The strongest bonds set that figure, which says little of a loosely held atom. Over all the modes, most of which carry little heat, the phonons' widths are on average 8.9% of their frequencies, and would be 2.9% without four-phonon scattering. Four-phonon collisions make 24% of the scattering of those that carry the heat.", "Half of the heat is carried by phonons below 31 cm⁻¹, and nine tenths below 101, in a spectrum that reaches 3514 and whose widest gap runs from 1666 to 3317. Half is carried by free paths of over 9.0 nm, in modes that hold 1.0% of the heat capacity. Half is carried by phonons that are faster than 1.5 km/s, and half by those that live longer than 5.2 ps. These medians follow whichever modes still carry the heat, so more scattering can raise them.", "By frequency, in steps of 20 cm⁻¹ from zero, the shares of the heat are 27, 36, 18, 4, 5, 3, 0, 1, 1 and 1%, with 5% above 200. By branch, counted from the lowest at each wavevector, the first 6 carry 21, 23, 5, 4, 16 and 6%, and the other 102 together 26%.", "These are the 8 modes with the largest shares of the heat on this mesh of 147 wavevectors, each with its number of equivalent wavevectors, its frequency, speed and lifetime, and their joint share: branch 5 at q = (0, 1/3, 0), ×2, 31 cm⁻¹, 3.1 km/s, 11 ps, 5.3%; branch 2 at q = (1/7, 0, −1/7), ×2, 20 cm⁻¹, 3.1 km/s, 11 ps, 4.8%; branch 1 at q = (1/7, 0, 0), ×2, 13 cm⁻¹, 2.0 km/s, 19 ps, 3.7%; branch 6 at q = (1/7, 0, 0), ×2, 40 cm⁻¹, 3.8 km/s, 5.2 ps, 3.6%; branch 2 at q = (1/7, 0, −3/7), ×2, 25 cm⁻¹, 3.6 km/s, 9.8 ps, 3.5%; branch 1 at q = (1/7, 1/3, 0), ×4, 15 cm⁻¹, 1.7 km/s, 13 ps, 3.1%; branch 2 at q = (2/7, 0, −3/7), ×2, 25 cm⁻¹, 3.2 km/s, 8.1 ps, 2.3%; branch 2 at q = (0, 0, 1/7), ×2, 15 cm⁻¹, 2.2 km/s, 12 ps, 2.1%. The modes nearest Γ also stand for the longer waves that the mesh misses, so their shares, and those of the lowest frequencies, depend on the mesh. The four-phonon rates are sampled at random, so the lifetime and share of a mode that is scattered mostly that way can be far off.", "It would be 23% higher without four-phonon scattering, the same with one isotope of each element, and 1% lower by relaxation times, which treat every collision as resisting the flow. Tunnelling between modes gives 56% of it, or 0.73 W/(m K), which is left out of the shares of the heat above. Our own correction for the longest sound waves, which phono3py's mesh samples poorly, gives 7% of the conductivity. In grains of 100 nm, whose walls scatter every phonon, it is 1.22 W/(m K), or 95% as much. That includes 0.73 W/(m K) of tunnelling, which was calculated again with the walls' scattering added to the modes' widths. Of the heat in those grains, tunnelling aside, half is carried below 31 cm⁻¹ and nine tenths below 109, and the lowest three branches carry 46%. Tunnelling isn't calculated again for the mean values without four-phonon scattering and with one isotope of each element, but is held at 0.73 W/(m K).", "By the fitted force constants, the lowest optical mode at Γ is 20 cm⁻¹, with 74% of its kinetic energy on Hg and 22% on N; and the lowest mode of the waves that double the cell, at q = (0, 1/2, 0), is 13 cm⁻¹, moving the atoms mostly along c, with 72% of its kinetic energy on Hg and 23% on N. Under 40 cm⁻¹ the fit can be off by tens of cm⁻¹, and can hide a weak instability. A mode can be low because its atoms are heavy, so these shares needn't show which atom is held most loosely.", "At 300 K its phonons are strongly damped. Heat then also shifts their frequencies, which is left out, and can change the value by a third or more. The widths and the four-phonon share may be too high, and the conductivity too low, since the crystal has stiff bonds, with phonons up to 3514 cm⁻¹, and where such bonds swing, as in a molecular ion, this method can overstate four-phonon scattering. Hydrogen's zero-point motion is large, and its effect on the force constants is left out. In our test, r²SCAN gave LiH 1.5 times its measured conductivity, and NaH 3 times a pressed pellet's.", "In its harmonic spectrum, by frozen waves, a mode at Γ or on the zone's boundary is too soft, beside the calculation's noise, to be sure of its frequency or that it's real."]}, "run_times": {"this_property": ["Drawing of randomly displaced supercells: 5 s on 4 vCPUs (AMD EPYC).", "r²SCAN+rVV10 single point, 74 runs: from 9 s (108 atoms, 2 k-points) to 90 s (180 atoms, 6 k-points) on 16 vCPUs (Intel Xeon), summing to 25 min.", "r²SCAN DFPT permittivity and Born charges with their ground state (36 atoms, 24 k-points, further k-points of its own for the field's response): 29 s on 16 vCPUs (Intel Xeon).", "phono3py and FourPhonon, phonon Boltzmann transport with three-phonon scattering and randomly sampled four-phonon processes, after a fit of force constants to given forces (36 atoms, 147 three-phonon q-points): 13 min on 16 vCPUs (AMD EPYC).", "Together these used 10 vCPU-hours."]}}